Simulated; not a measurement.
{"formula": "Ti3Pd", "space_group": "Pm-3n", "property": "Bader charges", "method": {"name": "r²SCAN, with Bader's analysis of the density", "program": "our DFT code", "known_error": "In our tests on over 100 crystals, our DFT code's and VASP's mean charges of an element differed by 0.01 e in the median, and by about 0.3 e at most, in perchlorates, where our DFT code's match a calculation with all the electrons."}, "notes": ["A Bader charge is not an oxidation state: in a salt it's usually smaller, and in an alloy it also counts how the atoms share the space.", "Our own script averages the atoms' charges, and gives any maximum of the density on a bond between two like atoms of a non-metal or metalloid to those atoms.", "Electrons between the atoms, as in an electride, count as an atom's unless the density has a maximum there."], "caution": "The crystal's structure or ground state is in some doubt; see the notes after the results.", "structure": {"cell": {"a": 5.054}, "sites": [["Ti", "6c", 0.25, 0, 0.5], ["Pd", "2a", 0, 0, 0]], "relaxed_in": "r²SCAN", "starting_structure": "a calculated one from the Materials Project"}, "values": {"mean_charges_e": {"Ti": 0.78, "Pd": -2.33}, "mean_basin_volumes_Å3": {"Ti": 13.0, "Pd": 25.5}}, "ground_state": {"method": "r²SCAN", "program": "our DFT code", "energy_above_hull_meV_per_atom": 0, "magnetic_order": "ferrimagnetic", "kind_of_order_is_decided_in_this_method": false}, "notes_on_the_results": {"notes": ["The remaining notes are on the crystal's structure and ground state.", "The magnetic order is undecided, since the lowest states are too close to rank with confidence. DFT often gives a metal weak moments that the real one lacks, so this one's may not be real."]}, "run_times": {"this_property": ["Our DFT code, r²SCAN single point with Bader charges (8 atoms, 686 k-points, spin-polarised): 55 s on 4 vCPUs (AMD EPYC)."]}}